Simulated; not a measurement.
{"formula": "Ag2CuMgF6", "space_group": "P2_1/c", "property": "dielectric response", "method": {"name": "r²SCAN finite displacements for the vibrations and the Born charges, by forces and Berry phases, and HSE06 perturbation theory for the electronic permittivity, at 0 K, in its magnetic order", "program": "dft", "known_error": "In our tests of this method on magnetic insulators in which HSE06 gave a value, most of them with a U, the electronic permittivity was typically 5% from the measured one (12 crystals, whose mean errors reached 10%), and the static one typically 7% (15, many measured at room temperature, whose mean errors reached 21%)."}, "notes": ["Perturbation theory here doesn't take r²SCAN with spin, so the electronic permittivity is HSE06's, on the same structure.", "The indices and the reflectance, at normal incidence, hold well below the gap and above the vibrations, and the polarisability is by Clausius and Mossotti's relation. A single permittivity is a mean over directions, and the single index and the reflectance follow from the mean electronic permittivity. The principal indices are listed lowest first, and the birefringence is their spread.", "Tensors have x along a and y in the plane of a and b, and a Born tensor is that of the atom at its site's listed position, with a row for each direction of the field. An element's sites are numbered in the structure's order.", "The listed frequencies are harmonic, at Γ and transverse, with each degenerate set given once. Stability away from Γ wasn't calculated.", "The remaining notes are on the crystal's structure and ground state.", "r²SCAN can choose the wrong magnetic order, or give one to a crystal that really has none."], "caution": "Some of these results are doubtful; see the notes after them.", "values": {"static_permittivity": 8.56, "electronic_permittivity": 2.58, "ionic_permittivity": 5.98, "refractive_index": 1.61, "principal_refractive_indices": [1.599, 1.603, 1.62], "birefringence": 0.02, "reflectance_below_the_gap": 0.054, "electronic_polarisability_Å3_per_formula_unit": 9.99, "static_permittivity_tensor": [[7.99, 0, 0.36], [0, 9.01, 0], [0.36, 0, 8.68]], "electronic_permittivity_tensor": [[2.58, 0, -0.02], [0, 2.56, 0], [-0.02, 0, 2.62]], "born_charges_e": [{"site": "Ag", "mean": 1.41, "tensor": [[1.43, -0.08, 0], [-0.06, 1.38, 0], [-0.03, -0.02, 1.42]]}, {"site": "Cu", "mean": 2.13, "tensor": [[2.06, 0.01, -0.12], [-0.06, 2.05, 0.08], [0.04, 0.02, 2.28]]}, {"site": "Mg", "mean": 2.22, "tensor": [[2.17, -0.03, -0.08], [0.01, 2.19, -0.03], [0.05, -0.04, 2.3]]}, {"site": "F1", "mean": -1.15, "tensor": [[-1.02, -0.03, 0.12], [-0.06, -0.93, -0.03], [0.04, -0.02, -1.5]]}, {"site": "F2", "mean": -1.22, "tensor": [[-1.24, 0.08, -0.05], [0.09, -1.31, 0.04], [-0.06, 0.04, -1.1]]}, {"site": "F3", "mean": -1.22, "tensor": [[-1.29, -0.09, 0.02], [-0.08, -1.26, -0.01], [0, 0, -1.11]]}], "infrared_active_frequencies_cm-1": [60, 64, 69, 96, 106, 111, 112, 123, 144, 154, 157, 163, 164, 198, 203, 206, 224, 233, 234, 250, 254, 302, 306, 312, 324, 354, 397, 450, 450, 456, 457, 513, 514], "permittivity_that_each_adds": [0.01, 0.13, 0.37, 0.79, 0.32, 0.01, 0.24, 0.3, 0.0, 0.13, 0.05, 0.26, 0.2, 0.09, 0.11, 0.63, 0.75, 0.1, 0.41, 0.0, 0.16, 0.05, 0.02, 0.11, 0.01, 0.14, 0.0, 0.0, 0.21, 0.19, 0.01, 0.17, 0.0], "other_optical_frequencies_cm-1": [31, 45, 66, 66, 70, 80, 89, 101, 108, 139, 165, 190, 190, 200, 209, 215, 261, 264, 278, 300, 381, 453, 499, 519], "highest_polar_longitudinal_frequency_cm-1": 581}, "structure": {"cell": {"a": 5.639, "b": 5.658, "c": 9.414, "beta": 126.23}, "sites": [["Ag", "4e", 0.2569, 0.0283, 0.7504], ["Cu", "2a", 0, 0, 0], ["Mg", "2d", 0.5, 0, 0.5], ["F", "4e", 0.1702, 0.011, 0.2428], ["F", "4e", 0.2635, 0.7103, 0.0386], ["F", "4e", 0.3282, 0.2238, 0.0366]], "relaxed_in": "r²SCAN", "starting_structure": "a calculated one from the Alexandria database"}, "ground_state": {"method": "r²SCAN", "program": "dft", "energy_above_hull_meV_per_atom": 20, "magnetic_order": "antiferromagnetic", "kind_of_order_is_decided_in_this_method": false}, "notes_on_the_results": {"notes": ["Of the 5.98 that the ions add to the mean permittivity, 0.79 comes from the vibration at 96 cm⁻¹ (kinetic energy 50% F, 28% Ag and 17% Cu), 0.75 from that at 224 cm⁻¹ (65% F and 33% Cu) and 0.63 from that at 206 cm⁻¹ (59% F and 41% Cu). The lowest vibration that adds 0.1 or more is at 64 cm⁻¹ (88% Ag), and adds 0.13. The polar vibrations' mean frequency, weighted by what each adds and taken over inverse squares, is 132 cm⁻¹.", "The lowest optical vibration's kinetic energy is 94% F, and the highest one's 100% F.", "Where the gap without exact exchange is narrow or closed, as it is here, HSE06's electronic permittivity can be far off.", "The structure's symmetry forbids piezoelectricity.", "For comparison, the crystal was relaxed again and calculated wholly in PBEsol, with a U of 7 eV on Cu. Its volume there is 0.1% smaller. Its gap on the k-mesh is then 1.53 eV. That gives a mean electronic permittivity of 3.08 and a static one of 9.56, with the lowest vibration at 39 cm⁻¹. That relaxation, and any run in PBEsol with phonons or Berry phases, count in this record's times, but not in its values.", "The remaining notes are on the crystal's structure and ground state.", "The magnetic order is undecided, since the lowest states are too close to rank with confidence.", "The gap depends on the order: in r²SCAN and on the same k-points, another state, with a net moment of 1.0 μB per formula unit, has a gap that is 0.14 eV narrower.", "Without a U, the gap in r²SCAN of a compound with moments on an open d shell can be several times too narrow."]}, "run_times": {"this_property": ["r²SCAN finite-difference Γ-point phonons with their ground state (20 atoms, 96 k-points, spin-polarised): 20 min on 16 vCPUs (Intel Xeon).", "r²SCAN single point with Berry-phase polarisation, 31 runs (20 atoms, 245 k-points, spin-polarised): 40 s to 3.2 min each on 16 vCPUs, summing to 46 min.", "HSE06 single point (20 atoms, 36 k-points, spin-polarised): 84 s on 16 vCPUs (Intel Xeon).", "HSE06 DFPT permittivity and Born charges with their ground state (20 atoms, 36 k-points, further k-points of its own for the field's response, spin-polarised): 23 min on 32 vCPUs (Intel Xeon).", "PBEsol+U single point, 4 runs (20 atoms, spin-polarised): from 10 s (24 k-points, light settings) to 17 s (36 k-points) on 4 vCPUs (Intel Xeon), summing to 57 s.", "PBEsol+U single point (20 atoms, 160 k-points, spin-polarised): 29 s on 16 vCPUs (Intel Xeon).", "PBEsol+U search for the lowest filling of the orbitals, 2 runs (20 atoms, 12 k-points, spin-polarised, light settings): 9 to 49 s each on 4 vCPUs (Intel Xeon).", "PBEsol+U relaxation (20 atoms, 36 k-points, spin-polarised, 7 steps): 20 s on 16 vCPUs (Intel Xeon).", "PBEsol+U single point with band energies, 2 runs (20 atoms, 160 k-points, spin-polarised): 24 s (bands at 146 k-points) and 43 s (bands at 33 k-points) on 16 vCPUs.", "PBEsol+U DFPT Γ-point phonons, permittivity and Born charges with their ground state (20 atoms, 72 k-points, further k-points of its own for the field's response, spin-polarised): 6.6 min on 16 vCPUs (Intel Xeon).", "Together these used 33 vCPU-hours."]}}